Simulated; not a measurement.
{"formula": "CrVO4", "space_group": "Cmcm", "property": "infrared spectrum", "method": {"name": "r²SCAN+U (U = 1 eV on Cr and 1 eV on V), from the harmonic vibrations at Γ and the Born charges, with those charges from Berry phases, and with the electronic permittivity in HSE06", "program": "dft", "known_error": "In our tests of r²SCAN on 200 measured infrared and Raman lines of 41 crystals, half of the frequencies were within 1.6% and nine in ten within 7%, soft ones worst, but no intensity was compared with a measurement; none of those tests was on a magnet."}, "notes": ["In our tests HSE06's electronic permittivity was 5% below the measured one in MnO, and 7 to 25% below PBEsol+U's in four oxides.", "By symmetry, the optical modes are 5Ag + 4B1g + 2B2g + 4B3g, seen in Raman spectra alone; 5B1u + 6B2u + 4B3u, seen in infrared spectra alone; and 3Au, seen in neither.", "The lines are at their harmonic, transverse frequencies. Stability away from Γ wasn't calculated. Intensities are areas, averaged over directions and for a mole of the formula as it's written. A relative one has the largest as 100, and is null where symmetry forbids the line. Brackets give the direction of the field that is absorbed. Only the main shares of the kinetic energy are given. A line with no motion named may still stretch bonds.", "The remaining notes are on the crystal's structure and ground state.", "In our tests on oxides, the gap in r²SCAN with a U missed measured ones by 0.5 eV on average, and was about as often too wide as too narrow.", "r²SCAN+U can choose the wrong magnetic order, or give one to a crystal that really has none."], "values": {"infrared_active_lines": 15, "strongest_line_cm-1": 655, "its_intensity_km_per_mol": 2099, "total_intensity_km_per_mol": 6203, "highest_polar_longitudinal_frequency_cm-1": 1017, "lines": [{"frequency_cm-1": 168, "symmetry": "B3g", "relative_intensity": null, "raman_active": true, "kinetic_energy": "O 51%, V 49%", "motion": "shifts VO₄ groups"}, {"frequency_cm-1": 195, "symmetry": "B1g", "relative_intensity": null, "raman_active": true, "kinetic_energy": "O 76%, V 24%", "motion": "turns VO₄ groups"}, {"frequency_cm-1": 198, "symmetry": "B1u (∥ c)", "relative_intensity": 0, "raman_active": false, "kinetic_energy": "Cr 54%, O 46%"}, {"frequency_cm-1": 224, "symmetry": "Au", "relative_intensity": null, "raman_active": false, "kinetic_energy": "O 57%, Cr 43%"}, {"frequency_cm-1": 234, "symmetry": "B1u (∥ c)", "relative_intensity": 1, "raman_active": false, "kinetic_energy": "Cr 50%, V 30%, O 21%"}, {"frequency_cm-1": 255, "symmetry": "Ag", "relative_intensity": null, "raman_active": true, "kinetic_energy": "V 57%, O 43%", "motion": "shifts VO₄ groups"}, {"frequency_cm-1": 257, "symmetry": "B3u (∥ a)", "relative_intensity": 0, "raman_active": false, "kinetic_energy": "O 88%", "motion": "turns VO₄ groups"}, {"frequency_cm-1": 268, "symmetry": "Au", "relative_intensity": null, "raman_active": false, "kinetic_energy": "O 51%, Cr 49%"}, {"frequency_cm-1": 276, "symmetry": "B1g", "relative_intensity": null, "raman_active": true, "kinetic_energy": "O 63%, V 37%"}, {"frequency_cm-1": 308, "symmetry": "B2g", "relative_intensity": null, "raman_active": true, "kinetic_energy": "O 100%", "motion": "turns VO₄ groups"}, {"frequency_cm-1": 332, "symmetry": "B2u (∥ b)", "relative_intensity": 6, "raman_active": false, "kinetic_energy": "Cr 54%, O 35%"}, {"frequency_cm-1": 344, "symmetry": "B3u (∥ a)", "relative_intensity": 0, "raman_active": false, "kinetic_energy": "O 80%, V 20%", "motion": "bends VO₄ groups"}, {"frequency_cm-1": 359, "symmetry": "B2u (∥ b)", "relative_intensity": 0, "raman_active": false, "kinetic_energy": "Cr 42%, O 32%, V 26%"}, {"frequency_cm-1": 383, "symmetry": "Ag", "relative_intensity": null, "raman_active": true, "kinetic_energy": "O 85%", "motion": "bends VO₄ groups"}, {"frequency_cm-1": 395, "symmetry": "B3g", "relative_intensity": null, "raman_active": true, "kinetic_energy": "O 79%, V 21%", "motion": "turns VO₄ groups"}, {"frequency_cm-1": 407, "symmetry": "B1g", "relative_intensity": null, "raman_active": true, "kinetic_energy": "O 90%", "motion": "bends VO₄ groups"}, {"frequency_cm-1": 410, "symmetry": "B1u (∥ c)", "relative_intensity": 6, "raman_active": false, "kinetic_energy": "O 52%, Cr 43%", "motion": "stretches Cr–O"}, {"frequency_cm-1": 417, "symmetry": "B3u (∥ a)", "relative_intensity": 14, "raman_active": false, "kinetic_energy": "Cr 57%, O 27%, V 15%", "motion": "stretches Cr–O"}, {"frequency_cm-1": 424, "symmetry": "Ag", "relative_intensity": null, "raman_active": true, "kinetic_energy": "O 99%", "motion": "bends VO₄ groups"}, {"frequency_cm-1": 424, "symmetry": "B2u (∥ b)", "relative_intensity": 1, "raman_active": false, "kinetic_energy": "O 55%, Cr 42%"}, {"frequency_cm-1": 441, "symmetry": "Au", "relative_intensity": null, "raman_active": false, "kinetic_energy": "O 92%", "motion": "bends VO₄ groups"}, {"frequency_cm-1": 446, "symmetry": "B2g", "relative_intensity": null, "raman_active": true, "kinetic_energy": "O 100%", "motion": "bends VO₄ groups"}, {"frequency_cm-1": 454, "symmetry": "B2u (∥ b)", "relative_intensity": 22, "raman_active": false, "kinetic_energy": "O 71%, Cr 29%", "motion": "bends VO₄ groups"}, {"frequency_cm-1": 460, "symmetry": "B1u (∥ c)", "relative_intensity": 21, "raman_active": false, "kinetic_energy": "O 75%, Cr 22%", "motion": "bends VO₄ groups"}, {"frequency_cm-1": 498, "symmetry": "B3g", "relative_intensity": null, "raman_active": true, "kinetic_energy": "O 100%", "motion": "bends VO₄ groups"}, {"frequency_cm-1": 655, "symmetry": "B3u (∥ a)", "relative_intensity": 100, "raman_active": false, "kinetic_energy": "O 67%, V 33%", "motion": "stretches V–O antisymmetrically"}, {"frequency_cm-1": 689, "symmetry": "B1g", "relative_intensity": null, "raman_active": true, "kinetic_energy": "O 72%, V 28%", "motion": "stretches V–O antisymmetrically"}, {"frequency_cm-1": 717, "symmetry": "B2u (∥ b)", "relative_intensity": 42, "raman_active": false, "kinetic_energy": "O 82%, V 18%", "motion": "stretches V–O"}, {"frequency_cm-1": 765, "symmetry": "Ag", "relative_intensity": null, "raman_active": true, "kinetic_energy": "O 85%, V 15%", "motion": "stretches V–O"}, {"frequency_cm-1": 855, "symmetry": "B1u (∥ c)", "relative_intensity": 50, "raman_active": false, "kinetic_energy": "O 67%, V 32%", "motion": "stretches V–O antisymmetrically"}, {"frequency_cm-1": 936, "symmetry": "B2u (∥ b)", "relative_intensity": 30, "raman_active": false, "kinetic_energy": "O 87%", "motion": "stretches V–O"}, {"frequency_cm-1": 942, "symmetry": "B3g", "relative_intensity": null, "raman_active": true, "kinetic_energy": "O 70%, V 30%", "motion": "stretches V–O antisymmetrically"}, {"frequency_cm-1": 943, "symmetry": "Ag", "relative_intensity": null, "raman_active": true, "kinetic_energy": "O 87%", "motion": "stretches V–O"}]}, "structure": {"cell": {"a": 5.57, "b": 8.249, "c": 6.014}, "sites": [["Cr", "4a", 0, 0, 0], ["V", "4c", 0, 0.3561, 0.25], ["O", "8f", 0, 0.2362, 0.0297], ["O", "8g", 0.2349, 0.9787, 0.25]], "relaxed_in": "r²SCAN+U (U = 1 eV on Cr and 1 eV on V)", "starting_structure": "a measured one from the Crystallography Open Database"}, "measured": ["The measured highest Raman-active phonon that isn't an LO mode is 930 cm⁻¹, by Raman spectroscopy, on a polycrystal (Botella et al., arXiv:2004.08072, 2020).", "A measured frequency includes anharmonicity, which a harmonic one leaves out, and a mode that the measurement doesn't see can lie higher."], "ground_state": {"method": "r²SCAN+U", "program": "dft", "energy_above_hull_meV_per_atom": 0, "magnetic_order": "antiferromagnetic"}, "notes_on_the_results": {"notes": ["The measured lines, matched by symmetry and order, are from Botella et al. (arXiv:2004.08072).", "The Born charges, as means over directions and each element's atoms, are 3.57 for Cr, 4.27 for V and −1.96 for O."]}, "run_times": {"this_property": ["r²SCAN+U finite-difference Γ-point phonons with their ground state (12 atoms, 128 k-points, spin-polarised): 5.7 min on 16 vCPUs (AMD EPYC).", "r²SCAN+U single point with Berry-phase polarisation, 6 runs (12 atoms, 180 k-points, spin-polarised): 19 to 54 s each on 16 vCPUs, summing to 3.8 min.", "r²SCAN+U single point with Berry-phase polarisation, 8 runs (12 atoms, 180 k-points, spin-polarised): 71 s to 6.5 min each on 4 vCPUs, summing to 19 min.", "HSE06 single point (12 atoms, 45 k-points, spin-polarised): 14 s on 16 vCPUs (AMD EPYC).", "HSE06 DFPT permittivity and Born charges with their ground state (12 atoms, 45 k-points, spin-polarised): 9.0 min on 16 vCPUs (AMD EPYC).", "Together these used 6.3 vCPU-hours."]}}